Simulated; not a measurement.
{"material": "amorphous Ta₉₅Ba₅ oxide", "family": "optical oxide films and glasses", "design": {"base": "Ta", "second": "Ba", "second_percent": 5, "third": null, "third_percent": 0, "fourth": null, "fourth_percent": 0}, "nominal_atomic_percent": {"Ba": 1.46, "O": 70.8, "Ta": 27.74}, "method": "One cell of this glass, which learned potentials quenched from the melt and DFT then relaxed. One cell's values scatter about the glass's. Springs kept the hot anions from pairing. So fast a quench leaves more disorder than a real glass has, and the composition may really crystallise or unmix. VASP then calculated the cells in r²SCAN+rVV10 at one k-point, without spin. A cell counts as relaxed if no force is over 0.15 eV/Å. A learned potential proposes how the ions follow a strain or a field, and directions in which it slides are pinned. That can leave one cell's modulus a fifth too high. The moduli are Voigt's averages, an upper bound. Neighbours are counted within 1.32 times the cation's usual distance to its three nearest anions, and their means are over the cations. The mean bond length averages each kind of bond's median. The formation energy is from the elements' crystals and molecules, whose runs had their own cutoff and k-meshes, with no correction. The electrons' responses are plain r²SCAN's. The spectrum is of independent electrons on a finer mesh, with the empty bands raised by HSE06's shift. Tauc's line is fitted where α is 30,000 to 200,000 per cm, and no gap is given where it ends well below the cells' lowest transitions. The index is at 633 nm, from ε∞ in a finite field, with that spectrum's dispersion.", "check_against_measurements": {"summary": "Against measurements on dense films and bulk glasses of oxides and oxynitrides, this method's mean error, and its root-mean-square error in a change, were: density 1% low and 5% (45 cases); Young's modulus 18% low and 21% (29 cases); index 1% high and 3% (34 cases); dielectric constant κ 3% low and 37% (76 cases); Tauc gap 13% low and 23% (31 cases, and 1 with no value). Over amorphous materials of all sorts, they were 1% high and 2% for 50 bond lengths, and 1% high and 13% for 53 coordination numbers. No formation energy or thermal conductivity was compared.", "properties": {"density": {"bar": "met", "least_change_taken_as_resolved": "12%"}, "Young's modulus": {"bar": "missed, with an error in a change of 21% (23% among films), against a bar of 11% and 64% for predicting no change", "least_change_taken_as_resolved": "26%"}, "refractive index": {"bar": "missed, with an error in a change of 4.1% among films, against a bar of 3.5% and 19% for predicting no change", "least_change_taken_as_resolved": "7%"}, "dielectric constant κ": {"bar": "missed, with an error in a change of 37% (45% among films), against a bar of 15% and 90% for predicting no change", "least_change_taken_as_resolved": "57%"}, "Tauc gap": {"bar": "missed, with an error in a change of 23%, against a bar of 9% and 39% for predicting no change", "least_change_taken_as_resolved": "26%"}, "mean bond length": {"bar": "missed, with an error in a change of 2.7% among films, against a bar of 2% and 22% for predicting no change", "least_change_taken_as_resolved": "4%"}, "mean coordination number": {"bar": "missed, with an error in a change of 13% (15% among films), against a bar of 10% and 69% for predicting no change", "least_change_taken_as_resolved": "17%"}}}, "atoms_in_the_cell": {"Ba": 2, "O": 72, "Ta": 28}, "density_g_per_cm3": 7.158, "youngs_modulus_gpa": 81.602, "mean_coordination": 5.833, "mean_bond_length_angstrom": 2.038, "formation_energy_ev_per_atom": -3.065, "static_dielectric_constant": 16.962, "refractive_index": 2.038, "tauc_gap_ev": 4.604, "bulk_modulus_gpa": 69.356, "shear_modulus_gpa": 31.291, "electronic_dielectric_constant": 3.987, "hse06_gap_between_levels_at_gamma_ev": 4.695, "failures": [], "structure_from_the_learned_potential": {"cubic_cell_side_angstrom": 11.495, "positions_angstrom": {"Ba": [[5.662, 10.446, 3.292], [2.01, 1.236, 9.768]], "O": [[0.717, 1.176, 3.099], [4.218, 1.085, 2.296], [0.716, 8.969, 4.198], [0.968, 4.177, 2.658], [10.877, 2.55, 5.268], [3.963, 4.679, 3.454], [0.107, 3.966, 7.531], [9.136, 3.984, 3.362], [1.529, 6.218, 8.979], [5.312, 8.149, 9.95], [3.323, 7.184, 11.476], [1.216, 5.194, 0.255], [5.618, 7.187, 7.323], [8.033, 4.103, 10.666], [1.825, 6.806, 3.058], [7.895, 7.115, 9.088], [2.451, 10.632, 3.181], [3.284, 8.1, 7.684], [2.146, 8.961, 9.726], [10.698, 6.524, 2.836], [5.474, 3.155, 10.483], [1.361, 4.203, 5.237], [6.294, 1.558, 3.697], [10.153, 5.595, 9.637], [9.402, 5.127, 6.137], [8.599, 11.26, 8.189], [10.005, 11.029, 0.34], [9.253, 3.099, 8.393], [3.97, 10.458, 10.446], [2.913, 6.081, 5.564], [10.974, 8.23, 8.953], [9.006, 9.441, 10.315], [4.305, 9.136, 1.144], [4.149, 2.097, 8.341], [7.062, 8.522, 0.845], [2.198, 1.945, 6.439], [8.299, 2.48, 5.787], [2.985, 3.902, 10.271], [5.973, 0.878, 6.831], [4.607, 2.652, 5.365], [3.086, 4.368, 7.603], [3.644, 8.865, 5.099], [10.573, 2.14, 1.339], [3.648, 11.409, 5.302], [2.083, 11.081, 0.601], [9.113, 1.519, 10.613], [6.062, 5.941, 11.076], [6.482, 4.03, 3.919], [9.402, 7.374, 0.262], [11.471, 3.107, 10.509], [0.755, 6.838, 6.76], [5.865, 9.828, 8.04], [7.881, 10.89, 1.532], [5.545, 6.839, 4.756], [7.579, 2.357, 1.131], [8.006, 6.641, 3.402], [2.715, 2.386, 3.648], [11.289, 0.017, 9.23], [0.912, 0.125, 5.344], [1.283, 9.489, 6.8], [4.187, 5.846, 9.35], [1.184, 8.589, 1.063], [7.409, 5.148, 1.603], [10.109, 4.588, 0.772], [5.201, 3.506, 1.685], [3.475, 11.088, 7.874], [7.271, 10.229, 5.466], [1.853, 2.231, 0.839], [8.932, 1.219, 3.168], [6.131, 4.666, 8.37], [5.264, 6.702, 2.043], [10.125, 9.038, 2.176]], "Ta": [[9.023, 1.095, 1.229], [1.088, 1.977, 4.847], [2.052, 10.181, 5.039], [9.637, 11.35, 9.813], [6.542, 3.825, 0.375], [4.484, 3.833, 8.975], [4.198, 7.356, 5.997], [5.45, 7.637, 0.391], [0.293, 8.069, 2.651], [2.716, 9.337, 0.12], [9.255, 5.436, 2.236], [8.864, 9.391, 0.833], [0.433, 3.485, 0.924], [6.047, 6.478, 8.994], [7.908, 2.552, 4.005], [9.734, 3.772, 10.046], [1.495, 5.062, 7.003], [7.046, 10.923, 7.093], [4.693, 2.704, 3.384], [6.344, 5.867, 3.343], [4.031, 1.31, 6.528], [2.205, 5.138, 3.74], [2.51, 5.741, 10.506], [4.097, 9.632, 8.781], [1.187, 8.153, 8.06], [2.313, 0.779, 2.159], [9.833, 3.518, 6.603], [9.547, 7.37, 9.896]]}}, "structure_relaxed_by_dft": {"cubic_cell_side_angstrom": 11.463, "positions_angstrom": {"Ba": [[5.62, 10.416, 3.291], [2.013, 1.225, 9.746]], "O": [[0.693, 1.203, 3.086], [4.211, 1.081, 2.302], [0.705, 8.933, 4.226], [0.988, 4.166, 2.64], [10.821, 2.577, 5.256], [4.002, 4.682, 3.458], [0.079, 3.99, 7.497], [9.113, 3.99, 3.322], [1.527, 6.211, 8.931], [5.308, 8.128, 9.918], [3.32, 7.18, 11.443], [1.186, 5.212, 0.234], [5.622, 7.179, 7.292], [8.001, 4.086, 10.626], [1.851, 6.798, 3.046], [7.88, 7.073, 9.101], [2.41, 10.602, 3.153], [3.272, 8.064, 7.661], [2.144, 8.934, 9.698], [10.699, 6.481, 2.846], [5.452, 3.111, 10.438], [1.346, 4.197, 5.212], [6.299, 1.551, 3.674], [10.129, 5.531, 9.626], [9.312, 5.165, 6.123], [8.582, 11.207, 8.193], [9.962, 10.996, 0.369], [9.207, 3.078, 8.358], [3.952, 10.442, 10.405], [2.898, 6.064, 5.546], [10.945, 8.184, 8.958], [9.012, 9.37, 10.332], [4.287, 9.134, 1.14], [4.132, 2.083, 8.317], [7.028, 8.486, 0.846], [2.178, 1.94, 6.424], [8.262, 2.467, 5.783], [2.983, 3.9, 10.258], [5.954, 0.845, 6.778], [4.602, 2.672, 5.365], [3.07, 4.357, 7.583], [3.641, 8.86, 5.075], [10.547, 2.145, 1.326], [3.611, 11.406, 5.25], [2.056, 11.08, 0.587], [9.138, 1.527, 10.574], [6.016, 5.898, 11.051], [6.478, 4.009, 3.917], [9.37, 7.285, 0.328], [0.022, 3.082, 10.455], [0.741, 6.849, 6.717], [5.874, 9.795, 8.006], [7.841, 10.86, 1.56], [5.532, 6.813, 4.739], [7.562, 2.366, 1.134], [7.993, 6.64, 3.38], [2.711, 2.396, 3.641], [11.294, 11.388, 9.231], [0.871, 0.138, 5.313], [1.287, 9.504, 6.796], [4.178, 5.839, 9.319], [1.165, 8.576, 1.062], [7.377, 5.143, 1.594], [10.08, 4.559, 0.741], [5.186, 3.504, 1.676], [3.494, 11.041, 7.816], [7.258, 10.152, 5.424], [1.868, 2.241, 0.831], [8.96, 1.202, 3.177], [6.124, 4.646, 8.329], [5.231, 6.698, 2.049], [10.086, 8.996, 2.212]], "Ta": [[8.988, 1.095, 1.247], [1.069, 2.004, 4.83], [2.031, 10.176, 5.028], [9.63, 11.279, 9.802], [6.502, 3.843, 0.346], [4.468, 3.83, 8.939], [4.189, 7.348, 5.974], [5.4, 7.615, 0.394], [0.305, 8.042, 2.667], [2.691, 9.34, 0.121], [9.229, 5.463, 2.194], [8.824, 9.352, 0.868], [0.43, 3.488, 0.911], [6.045, 6.457, 8.955], [7.919, 2.55, 3.986], [9.708, 3.685, 10.035], [1.48, 5.075, 6.975], [7.06, 10.876, 7.044], [4.702, 2.698, 3.39], [6.327, 5.84, 3.324], [4.021, 1.307, 6.511], [2.231, 5.124, 3.731], [2.496, 5.737, 10.469], [4.108, 9.586, 8.753], [1.17, 8.148, 8.038], [2.301, 0.804, 2.157], [9.775, 3.555, 6.581], [9.539, 7.296, 9.914]]}}, "run_times": ["melt and quench on the learned potential PET-MAD-S 1.6 (with VASP's single points, to correct its pressure), 6 runs (100 to 102 atoms): 6,883 to 10,489 s each on 4 vCPUs (AMD EPYC).", "r²SCAN+rVV10 relaxation in VASP, 6 runs (100 to 102 atoms): 596 to 3,387 s each on 16 vCPUs (AMD EPYC, Intel Xeon).", "r²SCAN response to a field in VASP, 4 runs (100 to 102 atoms): 1,841 to 3,462 s each on 16 vCPUs (AMD EPYC, Intel Xeon).", "r²SCAN response to a field in VASP (again, by damped steps, as the Born charges had missed their sum rule), 2 runs (100 atoms): 2,105 to 2,565 s each on 16 vCPUs (Intel Xeon).", "r²SCAN+rVV10 force constants in VASP, 4 runs (100 to 102 atoms): 542 to 910 s each on 16 vCPUs (AMD EPYC, Intel Xeon).", "r²SCAN+rVV10 elastic constants in VASP, 6 runs (100 to 102 atoms): 1,040 to 1,909 s each on 16 vCPUs (AMD EPYC, Intel Xeon).", "HSE06 levels in VASP, 4 runs (100 to 102 atoms): 257 to 467 s each on 16 vCPUs (AMD EPYC, Intel Xeon).", "r²SCAN optical spectrum in VASP, 4 runs (100 to 102 atoms): 579 to 1,346 s each on 16 vCPUs (AMD EPYC, Intel Xeon)."]}